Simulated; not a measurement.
{"material": "amorphous Ge₃₀Se₅₃S₁₇", "family": "infrared chalcogenide glasses", "design": {"base": "Se", "second": "Ge", "second_percent": 30, "third": "S", "third_percent": 17, "fourth": null, "fourth_percent": 0}, "nominal_atomic_percent": {"Ge": 30.0, "S": 17.0, "Se": 53.0}, "method": "One cell of this glass, which learned potentials quenched from the melt and DFT then relaxed. One cell's values scatter about the glass's. The melts were cooled under a load, which was chosen to bring six trial glasses near their measured densities. So fast a quench leaves more disorder than a real glass has, and the composition may really crystallise or unmix. VASP then calculated the cells in r²SCAN+rVV10 at one k-point, without spin. A cell counts as relaxed if no force is over 0.15 eV/Å. A learned potential proposes how the ions follow a strain or a field, and directions in which it slides are pinned. That can leave one cell's modulus a fifth too high. The moduli are Voigt's averages, an upper bound. Neighbours are counted within 0.4 Å of the sum of their covalent radii but not across four-membered rings, and their means are over the atoms. The mean bond length averages each kind of bond's median. The formation energy is from the elements' crystals and molecules, whose runs had their own cutoff and k-meshes, with no correction. The electrons' responses are plain r²SCAN's. The spectrum is of independent electrons on a finer mesh, with the empty bands raised by HSE06's shift. Tauc's line is fitted where α is 100,000 to 400,000 per cm. The index is at 1550 nm, from that spectrum alone. The index leaves out the defects' absorption, below the Tauc gap or under 0.25 eV in r²SCAN. A nearly gapless cell's index can be a fifth from the others'.", "check_against_measurements": {"summary": "Against measurements on chalcogenide films and glasses, this method's mean error, and its root-mean-square error in a change, were: density 3% low and 4% (32 cases, and 1 with no value); Young's modulus 14% low and 20% (32 cases); index 7% high and 11% (18 cases); dielectric constant κ 4% high and 24% (8 cases, and 2 with no value); Tauc gap 22% low and 29% (27 cases). Over amorphous materials of all sorts, they were 1% high and 2% for 50 bond lengths, and 1% high and 13% for 53 coordination numbers. Between like materials the Tauc gap did no better than predicting no change. There were too few cases to judge dielectric constant κ. No formation energy or thermal conductivity was compared.", "properties": {"density": {"bar": "met", "least_change_taken_as_resolved": "10%"}, "Young's modulus": {"bar": "missed, with an error in a change of 20%, against a bar of 13% and 44% for predicting no change", "least_change_taken_as_resolved": "22%"}, "refractive index": {"bar": "missed, with an error in a change of 11%, against a bar of 3.5% and 22% for predicting no change", "least_change_taken_as_resolved": "13%"}, "mean bond length": {"bar": "missed, with an error in a change of 2.7% among films, against a bar of 2% and 22% for predicting no change", "least_change_taken_as_resolved": "4%"}, "mean coordination number": {"bar": "missed, with an error in a change of 13% (15% among films), against a bar of 10% and 69% for predicting no change", "least_change_taken_as_resolved": "17%"}}, "failed": {"Tauc gap, between like materials": "an error in a change of 29%, against a bar of 9% and 24% for predicting no change"}}, "atoms_in_the_cell": {"Ge": 30, "S": 17, "Se": 53}, "density_g_per_cm3": 3.664, "youngs_modulus_gpa": 16.169, "mean_coordination": 2.6, "mean_bond_length_angstrom": 2.339, "formation_energy_ev_per_atom": -0.198, "bulk_modulus_gpa": 11.398, "shear_modulus_gpa": 6.398, "failures": [], "structure_from_the_learned_potential": {"cubic_cell_side_angstrom": 14.544, "positions_angstrom": {"Ge": [[4.636, 11.416, 13.778], [5.974, 5.344, 8.965], [3.773, 6.261, 2.79], [7.299, 2.974, 3.379], [4.458, 14.374, 5.944], [5.46, 3.548, 12.116], [9.419, 5.956, 9.694], [5.641, 0.033, 12.606], [0.231, 5.104, 3.856], [11.419, 6.868, 11.688], [10.463, 11.453, 0.042], [5.102, 7.546, 5.989], [1.649, 6.586, 6.121], [2.771, 8.6, 0.422], [0.681, 6.969, 9.521], [9.678, 12.821, 3.605], [1.348, 13.168, 14.263], [12.946, 1.11, 13.944], [6.298, 10.972, 10.613], [2.211, 13.648, 3.198], [1.765, 7.681, 12.286], [7.547, 8.478, 8.426], [14.404, 1.77, 2.91], [4.984, 13.151, 8.978], [11.466, 4.512, 14.216], [11.158, 12.953, 12.175], [12.428, 11.624, 5.257], [10.611, 9.483, 3.111], [9.605, 5.717, 2.702], [7.996, 4.471, 14.379]], "S": [[9.698, 3.891, 13.045], [5.478, 5.47, 6.778], [2.215, 7.841, 2.432], [2.652, 13.726, 7.145], [9.217, 7.239, 11.517], [9.151, 10.733, 4.253], [6.534, 5.301, 12.885], [0.915, 0.445, 4.396], [4.4, 11.047, 9.439], [12.042, 6.63, 13.813], [12.649, 10.314, 3.47], [4.266, 13.305, 4.016], [0.877, 9.035, 13.841], [14.262, 6.948, 5.026], [9.311, 7.255, 7.86], [12.464, 11.751, 13.544], [4.178, 10.26, 1.052]], "Se": [[2.697, 12.042, 12.566], [6.002, 9.84, 12.619], [1.398, 5.27, 8.044], [2.945, 8.51, 6.428], [2.654, 0.065, 1.086], [3.2, 0.15, 9.096], [9.709, 13.296, 1.293], [5.988, 13.263, 14.515], [4.536, 4.687, 1.348], [2.588, 4.94, 4.611], [8.299, 10.47, 9.468], [1.417, 2.967, 1.577], [7.561, 2.484, 1.061], [8.374, 4.789, 4.479], [14.143, 12.83, 7.931], [13.211, 8.028, 8.773], [12.687, 8.778, 10.923], [0.474, 5.82, 11.57], [0.111, 11.559, 6.046], [8.227, 6.525, 0.978], [2.189, 8.667, 10.178], [6.301, 13.334, 7.061], [1.457, 11.431, 2.927], [13.351, 3.353, 13.342], [9.214, 11.68, 12.577], [6.553, 9.324, 6.479], [6.005, 7.497, 9.921], [4.924, 2.83, 3.767], [11.568, 5.072, 10.136], [8.631, 1.52, 4.698], [12.648, 0.651, 1.722], [0.294, 5.042, 1.514], [12.407, 11.42, 8.88], [3.722, 2.807, 13.535], [11.204, 4.122, 1.985], [10.841, 0.639, 12.871], [3.683, 7.02, 13.48], [4.307, 4.103, 10.106], [7.115, 1.806, 12.107], [4.839, 2.149, 6.049], [10.992, 10.797, 7.029], [6.705, 13.384, 10.724], [7.986, 4.126, 9.312], [0.094, 14.485, 12.711], [10.71, 7.349, 4.071], [10.149, 9.273, 0.813], [11.584, 13.754, 4.724], [5.645, 7.342, 3.724], [14.492, 11.863, 1.166], [11.627, 13.463, 9.905], [3.436, 0.813, 12.231], [7.703, 13.949, 4.222], [13.568, 3.243, 4.627]]}}, "structure_relaxed_by_dft": {"cubic_cell_side_angstrom": 14.63, "positions_angstrom": {"Ge": [[4.637, 11.565, 13.866], [6.102, 5.404, 9.11], [3.861, 6.355, 2.882], [7.342, 2.888, 3.335], [4.378, 14.339, 5.929], [5.563, 3.561, 12.195], [9.546, 6.047, 9.954], [5.741, 0.05, 12.636], [0.323, 5.281, 3.945], [11.592, 7.04, 11.897], [10.493, 11.628, 14.491], [5.246, 7.576, 6.138], [1.739, 6.754, 6.215], [2.829, 8.721, 0.494], [0.684, 7.126, 9.663], [9.543, 12.696, 3.502], [1.364, 13.301, 14.309], [13.091, 1.155, 14.171], [6.393, 11.064, 10.714], [2.157, 13.75, 3.189], [1.814, 7.804, 12.437], [7.673, 8.545, 8.59], [14.629, 1.93, 2.994], [5.044, 13.221, 9.001], [11.584, 4.536, 14.322], [11.38, 13.248, 12.094], [12.245, 11.254, 5.137], [10.463, 9.488, 2.755], [9.679, 5.666, 2.695], [8.093, 4.472, 14.452]], "S": [[9.809, 3.962, 13.109], [5.627, 5.487, 6.912], [2.371, 8.013, 2.557], [2.596, 13.726, 7.18], [9.351, 7.346, 11.761], [8.81, 10.607, 3.761], [6.588, 5.328, 13.01], [1.097, 0.612, 4.456], [4.512, 11.102, 9.511], [12.19, 6.672, 14.03], [12.454, 10.444, 3.038], [4.139, 13.163, 4.064], [0.915, 9.124, 14.022], [14.449, 7.146, 5.1], [9.414, 7.267, 8.07], [12.501, 11.805, 13.457], [4.164, 10.456, 1.096]], "Se": [[2.725, 12.164, 12.609], [6.041, 9.993, 12.751], [1.45, 5.453, 8.151], [3.121, 8.616, 6.553], [2.679, 0.068, 1.084], [3.209, 0.08, 9.085], [10.077, 13.439, 1.321], [6.051, 13.383, 14.572], [4.617, 4.84, 1.388], [2.667, 5.055, 4.731], [8.453, 10.469, 9.714], [1.549, 3.192, 1.691], [7.595, 2.464, 0.995], [8.466, 4.664, 4.462], [13.7, 12.187, 8.174], [13.307, 8.207, 8.96], [12.795, 8.983, 11.094], [0.536, 5.933, 11.712], [14.419, 11.29, 6.061], [8.303, 6.507, 0.997], [2.214, 8.812, 10.338], [6.272, 13.347, 7.014], [1.239, 11.601, 2.901], [13.519, 3.402, 13.546], [9.27, 12.163, 12.534], [6.756, 9.319, 6.576], [6.094, 7.555, 10.062], [4.956, 2.809, 3.735], [11.729, 5.221, 10.358], [8.547, 1.292, 4.596], [12.918, 0.706, 1.889], [0.353, 5.208, 1.591], [11.373, 11.517, 8.332], [3.831, 2.782, 13.609], [11.243, 4.036, 1.981], [10.963, 0.651, 13.315], [3.749, 7.149, 13.629], [4.432, 4.107, 10.172], [7.226, 1.832, 12.191], [4.783, 2.04, 5.98], [11.142, 9.802, 6.617], [6.792, 13.49, 10.718], [8.108, 4.204, 9.567], [0.11, 0.04, 12.827], [10.688, 7.428, 3.919], [10.018, 9.391, 0.428], [11.212, 13.392, 5.041], [5.773, 7.326, 3.869], [14.509, 12.016, 1.022], [12.035, 13.773, 9.999], [3.523, 0.83, 12.271], [7.527, 13.894, 3.945], [13.782, 3.398, 4.718]]}}, "run_times": ["melt and quench on a learned NEP in LAMMPS, and an anneal on PET-MAD-S 1.6, 6 runs (100 atoms): 736 to 859 s each on 4 vCPUs (AMD EPYC, Intel Xeon).", "r²SCAN+rVV10 relaxation in VASP, 6 runs (100 atoms): 489 to 2,686 s each on 16 vCPUs (AMD EPYC).", "r²SCAN response to a field in VASP, 4 runs (100 atoms): 1,074 to 2,662 s each on 16 vCPUs (AMD EPYC, Intel Xeon).", "r²SCAN+rVV10 force constants in VASP, 4 runs (100 atoms): 486 to 1,100 s each on 16 vCPUs (AMD EPYC, Intel Xeon).", "r²SCAN+rVV10 elastic constants in VASP, 6 runs (100 atoms): 920 to 1,510 s each on 16 vCPUs (AMD EPYC, Intel Xeon).", "HSE06 levels in VASP, 4 runs (100 atoms): 180 to 247 s each on 16 vCPUs (AMD EPYC).", "r²SCAN optical spectrum in VASP, 4 runs (100 atoms): 579 to 915 s each on 16 vCPUs (AMD EPYC, Intel Xeon)."]}